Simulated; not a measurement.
{"formula": "KNO3", "space_group": "R3m", "property": "surface energy and band edges", "of": {"face": "(1 2 -3 2)", "terminations": ["O, with O at 0.66 Å and N at 0.88 Å beneath it as cut", "O, with K at 0.88 Å beneath it as cut"]}, "method": {"name": "r²SCAN on a slab", "program": "dft"}, "notes": ["The cut isn't flat, but goes round some atoms.", "The cut breaks 19.7 K–O (2.79 to 2.88 Å) bonds per nm², for the two new faces together.", "The slab's two sides differ, so its energy and stress are their means, and any pair of numbers is in the order of the terminations.", "The slab is bare and stoichiometric. A learned potential (PET-OMat) chose its cut.", "The remaining notes are on the crystal's structure and ground state.", "The gap in r²SCAN is typically 20 to 30% too narrow, by our tests."], "caution": "Some of these results are doubtful; see the notes after them.", "structure": {"cell": {"a": 5.446, "c": 8.827}, "sites": [["K", "3a", 0, 0, 0], ["N", "3a", 0, 0, 0.4362], ["O", "9b", 0.1329, 0.8671, 0.4348]], "relaxed_in": "r²SCAN", "starting_structure": "a measured one from the Crystallography Open Database", "slab": {"atoms": 55, "thickness_A": 18.2, "surface_cell": {"a": 6.67, "b": 6.94, "gamma": 80.8}}}, "values": {"mean_surface_energy_J_per_m2": null, "ionisation_energy_eV": null, "electron_affinity_eV": null}, "ground_state": {"method": "r²SCAN", "program": "dft", "energy_above_hull_meV_per_atom": 0, "magnetic_order": "none"}, "notes_on_the_results": {"notes": ["Those differ slightly, which adds to the error of any difference between the runs, and can by itself fail a check.", "As cut, the slab has an electric field inside, from a polar cut or from charge that passes between its sides, and it wasn't relaxed. Another termination of this face needn't have one. Such a field tilts a slab's levels, and makes its energy depend on its thickness. So its figures are unreliable, and none is given as a value."], "on_the_method": {"known_error": "None applies, since it gives no value."}}, "run_times": {"this_property": ["The learned potential PET-OMat, first guess at the structure, which DFT may not use (5 atoms): 11 s on 4 vCPUs (AMD EPYC).", "The learned potential PET-OMat, screening and relaxations of candidate slabs, 5 runs (at most 128 atoms): from 1.9 min (1 face) to 6.2 min (12 faces) on 16 vCPUs (AMD EPYC), summing to 15 min.", "r²SCAN single point, 9 runs: from 13 s (35 atoms, 20 k-points, cell with vacuum) to 2.4 min (70 atoms, 60 k-points, cell with vacuum) on 16 vCPUs (AMD EPYC), summing to 8.6 min.", "r²SCAN single point, 11 runs: from 5 s (5 atoms, 144 k-points) to 73 s (5 atoms, 2,730 k-points) on 4 vCPUs (AMD EPYC), summing to 4.3 min.", "r²SCAN relaxation in a fixed cell, 2 runs (12 k-points, cell with vacuum): 16 s (30 atoms, 5 steps) and 22 s (40 atoms, 6 steps) on 16 vCPUs (AMD EPYC).", "r²SCAN single point with band energies (40 atoms, 15 k-points, bands at 35 k-points, cell with vacuum): 36 s on 16 vCPUs (AMD EPYC).", "r²SCAN single point with band energies, 2 runs (5 atoms, bands at 1 k-point): 5 s (80 k-points) and 5 s (108 k-points) on 4 vCPUs (AMD EPYC).", "HSE06 single point with band energies (5 atoms, 80 k-points, bands at 1 k-point): 7 s on 16 vCPUs (AMD EPYC).", "HSE06 single point (30 atoms, 6 k-points, cell with vacuum): 26 s on 16 vCPUs (AMD EPYC).", "r²SCAN single point (35 atoms, 16 k-points, cell with vacuum): 38 s on 4 vCPUs (AMD EPYC).", "r²SCAN single point (35 atoms, 100 k-points, cell with vacuum): 47 s on 16 vCPUs (AMD EPYC).", "Together these used 7.5 vCPU-hours.", "These runs were for 6 cuts of its faces together."]}}